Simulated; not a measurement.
{"formula": "Ni3V2O8", "space_group": "Cmce", "property": "relaxed structure and ground state", "method": {"name": "PBE", "program": "dft", "in_general": "The crystal is relaxed with density functional theory in a plane-wave PAW code, using PBE, a GGA functional, with spin. DFT starts from a learned potential's guess (PET-MAD or PET-OMat) where that lies near the starting structure, and from the starting structure too where the guess goes far. A few collinear magnetic orders are tried wherever a moment survives, and the relaxation keeps the starting symmetry unless such an order lowers it. All this is at 0 K, for perfectly ordered crystals, without zero-point energy, spin–orbit coupling, a Hubbard U or long-range dispersion forces."}, "structure": {"cell": {"a": 5.922, "b": 11.477, "c": 8.259}, "sites": [["Ni", "4a", 0, 0, 0], ["Ni", "8e", 0.25, 0.13, 0.25], ["V", "8f", 0, 0.1245, 0.6175], ["O", "8f", 0, -0.0009, 0.245], ["O", "8f", 0, 0.247, 0.2289], ["O", "16g", 0.2359, 0.1178, 0.4963]], "relaxed_in": "PBE", "starting_structure": "a measured one from the Crystallography Open Database", "before_relaxation": {"space_group": "Cmce", "cell": {"a": 5.933, "b": 11.385, "c": 8.239}, "sites": [["Ni", "4a", 0, 0, 0], ["Ni", "8e", 0.25, 0.131, 0.25], ["V", "8f", 0, 0.124, 0.62], ["O", "8f", 0, 0.001, 0.241], ["O", "8f", 0, 0.249, 0.233], ["O", "16g", 0.237, 0.121, 0.495]]}}, "values": {"volume_Å3_per_atom": 10.79, "density_g_per_cm3": 4.8, "formation_energy_eV_per_atom": -1.604, "band_gap_eV": 0.99, "least_direct_gap_eV": 1.02, "magnetic_order": "ferrimagnetic", "net_spin_moment_μB_per_formula_unit": 2.0, "largest_atomic_spin_moment_μB": 1.49}, "measured": ["Measured at an unlisted temperature: a = 5.933 Å, b = 11.385 Å and c = 8.239 Å (Isasi, Journal of Alloys and Compounds 322, 89, 2001; COD 1526438). The relaxed volume is 0.9% larger. In the measured cell, the relaxed fractional coordinates put every atom within 0.05 Å of its measured place."], "notes_on_the_results": {"notes": ["Relaxed Ni₃V₂O₈: space group Cmce, 26 atoms in the primitive cell, 10.79 Å³ per atom, 4.80 g/cm³", "Neighbours: Ni1 has 6 O (2 at 2.02 and 4 at 2.07 Å) [NiO₆ octahedron, angles 82 to 98°]. Ni2 has 6 O (2 at 2.01, 2 at 2.04 and 2 at 2.11 Å) [NiO₆ octahedron, angles 87 to 96°]. V has 4 O (2 at 1.72, 1 at 1.74 and 1 at 1.82 Å) [VO₄ tetrahedron]. O1 has 1 V at 1.82 Å and 3 Ni (1 at 2.02 and 2 at 2.11 Å). O2 has 1 V at 1.74 Å and 2 Ni at 2.01 Å. O3 has 1 V at 1.72 Å and 2 Ni at 2.04 and 2.07 Å. The shortest Ni–Ni distance is 2.95 Å, Ni–V 3.37 Å and V–V 3.45 Å.", "Formation energy: −1.604 eV per atom, from ferromagnetic fcc Ni (space group Fm-3m), bcc V (space group Im-3m) and O₂ molecules.", "Magnetism: undecided, since the lowest states are too close to rank with confidence. One has opposed spins and no net moment, and the results here are for another, which is ferrimagnetic, with a net moment of 2.00 μB per formula unit (μ₀M = 0.166 T). Spins are opposed in half of the Ni1–Ni2 pairs at 2.95 Å and in all of the Ni2–Ni2 pairs at 2.96 Å. The moments within atomic spheres, whose radii are about 0.4 of each atom's shortest bond and so grow with it, are Ni1 1.49; Ni2 ±1.48; V 0.05; O1 0.06; O3 0.07 and 0.00 μB.", "This is the lowest state found from 19 collinear starts. On the structure relaxed from parallel spins, rougher runs with fewer k-points give the states these energies in meV per Ni, by the share of pairs that are opposed: this order (half of Ni1–Ni2 at 2.95 Å, none of Ni2–Ni2 at 4.96 Å, none of Ni1–Ni1 at 5.09 Å and all of Ni2–Ni2 at 5.11 Å), −8.6; half of Ni1–Ni2 at 2.95 Å, none of Ni2–Ni2 at 4.96 Å, all of Ni1–Ni1 at 5.09 Å and all of Ni2–Ni2 at 5.11 Å, −8.4; half of Ni1–Ni2 at 2.95 Å, none of Ni2–Ni2 at 4.96 Å, none of Ni1–Ni1 at 5.09 Å and none of Ni2–Ni2 at 5.11 Å, −6.9; all of Ni1–Ni2 at 2.95 Å, all of Ni2–Ni2 at 4.96 Å, none of Ni1–Ni1 at 5.09 Å and none of Ni2–Ni2 at 5.11 Å, −4.2; parallel, 0. With each relaxed and with the full k-points, this state lies 9.2 meV per Ni below parallel spins. The list leaves out further states, from −6.7 up.", "Band gap (PBE): 0.99 eV, from the top of the valence bands at the zone-boundary point k = (0, 1, 0) in the majority spin to the bottom of the conduction bands at the zone-boundary point k = (0, 0, 0.5) in the other. The least direct gap within one spin is 1.02 eV, at a point near k = (0.01, 0, 0.42). Here k is in the reciprocal axes of the conventional cell."]}, "run_times": {"this_calculation": ["The learned potential PET-OMat, first guess at the structure, which DFT may not use (26 atoms): 10 s on 4 vCPUs (AMD EPYC).", "PBE single point, 12 runs (26 atoms): from 9 s (48 k-points, light settings) to 35 s (48 k-points, spin-polarised, light settings) on 4 vCPUs (AMD EPYC), summing to 4.2 min.", "PBE single point, 12 runs (spin-polarised): from 9 s to 42 s (both of those: 52 atoms, 24 k-points, light settings) on 16 vCPUs, summing to 3.4 min.", "PBE relaxation, 3 runs (26 atoms, spin-polarised): from 11 s (72 k-points, 5 steps) to 21 s (72 k-points, 4 steps) on 16 vCPUs, summing to 52 s.", "PBE single point with band energies, 3 runs (26 atoms, 160 k-points, spin-polarised): from 16 s to 46 s (both of those: bands at 10 k-points) on 16 vCPUs (AMD EPYC), summing to 89 s.", "Together these used 1.8 vCPU-hours."]}}